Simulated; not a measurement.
{"formula": "Sc8CuTe3", "space_group": "Pm", "property": "orbital make-up of the electronic states", "method": {"name": "r²SCAN, with Löwdin's projections of the states", "program": "our DFT code", "known_error": "In our tests on 61 crystals, our DFT code and VASP agreed within 0.05 eV on a centre and 1 point on a share nine times in ten, but another choice of orbitals often changes a share by 10 to 60% of itself, and typically moves a centre by 0.1 eV, or by 0.3 for an early metal's d and 0.7 for a metal's p."}, "notes": ["Our DFT code projects the states on free atoms' orbitals, made orthogonal by Löwdin's method, and our own script averages over energy, so counts and shares are approximate.", "A shell's centre is the mean energy of the middle 80% of its filled states, over all its element's atoms, and its marks are the means around their 10% and 90% points. Its count includes its share of the bonds, so a formally empty shell has one too.", "Energies are from the Fermi level, and states are counted down to −12 eV, or −17 for Sc 3d, Te 5s and Te 5p. A shell may have gaps between its marks, so its centre is a mean and needn't be a level. Weight in a distant band can pull a mark far out, and the centre too.", "Densities of states are of both spins, and are converged to about 5%, except beside narrow peaks and in dips. Those at the Fermi level are averaged over about 0.1 eV, so beside a steep edge they take in its tail.", "The rest of the states lies in shells that aren't named, such as most elements' outer s, or in no orbital, as between the atoms. Most metals' empty p shells aren't projected on, so their neighbours' counts and shares take in part of that weight.", "The d shell of Sc is wide enough to take in part of the neighbours' states, so its weight in the filled states and at the Fermi level can be too high.", "These states are calculated without spin–orbit coupling, which would split Te 5p."], "caution": "The crystal's structure or ground state is in some doubt; see the notes after the results.", "values": {"filled_shells": {"Sc 3d": {"electrons_per_atom": 1.9, "centre_eV": -1.39, "lower_mark_eV": -4.7, "upper_mark_eV": -0.2}, "Cu 3d": {"electrons_per_atom": 9.6, "centre_eV": -3.36, "lower_mark_eV": -3.6, "upper_mark_eV": -3.2}, "Te 5s": {"electrons_per_atom": 1.7, "centre_eV": -12.64, "lower_mark_eV": -13.2, "upper_mark_eV": -11.0}, "Te 5p": {"electrons_per_atom": 4.6, "centre_eV": -4.39, "lower_mark_eV": -5.8, "upper_mark_eV": -2.6}}, "states_at_the_fermi_level_per_eV_per_atom": 0.84, "mean_states_per_eV_per_atom_in_ranges_from_the_fermi_level": {"−1.5 to 0 eV": 0.8, "−0.3 to 0 eV": 0.85, "0 to 0.3 eV": 0.9, "0 to 1.5 eV": 0.98}, "shares_at_the_fermi_level_percent": {"Sc 3d": 85, "Te 5p": 1, "Cu 3d": 1, "the rest": 12}, "states_at_the_fermi_level_per_eV_per_atom_of_its_element": {"Sc 3d": 1.07, "Cu 3d": 0.14, "Te 5s": 0.007, "Te 5p": 0.047}}, "structure": {"cell": {"a": 10.73, "b": 3.854, "c": 20.099, "beta": 90.28}, "sites": [["Sc", "1a", 0, 0, 0], ["Sc", "1a", 0.0082, 0, 0.5018], ["Sc", "1a", 0.1463, 0, 0.2382], ["Sc", "1a", 0.2903, 0, 0.8867], ["Sc", "1a", 0.3181, 0, 0.0929], ["Sc", "1a", 0.3774, 0, 0.7097], ["Sc", "1a", 0.4188, 0, 0.3407], ["Sc", "1a", 0.5684, 0, 0.8395], ["Sc", "1a", 0.65, 0, 0.1965], ["Sc", "1a", 0.6887, 0, 0.5952], ["Sc", "1a", 0.7267, 0, 0.3951], ["Sc", "1a", 0.8652, 0, 0.7361], ["Sc", "1b", 0.0737, 0.5, 0.1232], ["Sc", "1b", 0.1321, 0.5, 0.7541], ["Sc", "1b", 0.1902, 0.5, 0.3694], ["Sc", "1b", 0.2186, 0.5, 0.5772], ["Sc", "1b", 0.3643, 0.5, 0.2233], ["Sc", "1b", 0.4987, 0.5, 0.9606], ["Sc", "1b", 0.5074, 0.5, 0.463], ["Sc", "1b", 0.6431, 0.5, 0.7278], ["Sc", "1b", 0.7931, 0.5, 0.0746], ["Sc", "1b", 0.819, 0.5, 0.8691], ["Sc", "1b", 0.8847, 0.5, 0.2533], ["Sc", "1b", 0.9419, 0.5, 0.6244], ["Cu", "1a", 0.1136, 0, 0.6551], ["Cu", "1a", 0.901, 0, 0.1525], ["Cu", "1b", 0.3968, 0.5, 0.8093], ["Te", "1a", 0.0254, 0, 0.8552], ["Te", "1a", 0.2896, 0, 0.4695], ["Te", "1a", 0.7164, 0, 0.9672], ["Te", "1a", 0.9819, 0, 0.3556], ["Te", "1b", 0.2164, 0.5, 0.9946], ["Te", "1b", 0.483, 0.5, 0.6083], ["Te", "1b", 0.5258, 0.5, 0.1054], ["Te", "1b", 0.6153, 0.5, 0.3051], ["Te", "1b", 0.7931, 0.5, 0.498]], "relaxed_in": "r²SCAN", "starting_structure": "a calculated one from the Materials Project"}, "ground_state": {"method": "r²SCAN", "program": "our DFT code", "energy_above_hull_meV_per_atom": 10, "magnetic_order": "ferrimagnetic", "kind_of_order_is_decided_in_this_method": false}, "notes_on_the_results": {"notes": ["Within 1.5 eV of the Fermi level the density of states, per eV and atom and averaged over about 0.1 eV, is highest (1.10) at +0.40 eV. Within 1.5 eV of the Fermi level it is lowest (0.39) at the lower end of that range.", "The remaining notes are on the crystal's structure and ground state.", "The magnetic order is undecided, since the lowest states are too close to rank with confidence. DFT often gives a metal weak moments that the real one lacks, so this one's may not be real."]}, "run_times": {"this_property": ["Our DFT code, r²SCAN single point with density of states, 2 runs (36 atoms, 408-point k-mesh for the density of states, spin-polarised): 56 min (108 k-points) and 71 min (210 k-points) on 16 vCPUs (Intel Xeon)."]}}